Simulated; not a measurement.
{"formula": "Sc3GaO6", "space_group": "R-3", "property": "surface energy and band edges", "of": {"face": "(1 0 -1 1)", "terminations": ["O, with Sc at 0.19 Å beneath it as cut", "O, with Sc at 0.33 Å, O at 0.70 Å and ScO2 at 1.41 Å beneath it as cut"]}, "method": {"name": "r²SCAN on a slab", "program": "dft"}, "notes": ["The cut breaks 16.1 Sc–O (2.05 to 2.18 Å) and 2.7 Ga–O (1.97 Å) bonds per nm², for the two new faces together.", "The slab's two sides differ, so its energy and stress are their means, and any pair of numbers is in the order of the terminations.", "The slab is bare and stoichiometric. A learned potential (PET-OMat) chose its cut.", "The remaining notes are on the crystal's structure and ground state.", "The gap in r²SCAN is typically 20 to 30% too narrow, by our tests."], "caution": "Some of these results are doubtful; see the notes after them.", "structure": {"cell": {"a": 8.773, "c": 10.228}, "sites": [["Sc", "18f", 0.0421, 0.2673, 0.2057], ["Ga", "3a", 0, 0, 0], ["Ga", "3b", 0, 0, 0.5], ["O", "18f", 0.0253, 0.2077, 0.4006], ["O", "18f", 0.0272, 0.1867, 0.8791]], "relaxed_in": "r²SCAN", "starting_structure": "a calculated one from the Alexandria database", "slab": {"atoms": 60, "thickness_A": 18.3, "surface_cell": {"a": 6.11, "b": 6.11, "gamma": 91.9}}}, "values": {"mean_surface_energy_J_per_m2": null, "ionisation_energy_eV": null, "electron_affinity_eV": null}, "ground_state": {"method": "r²SCAN", "program": "dft", "energy_above_hull_meV_per_atom": 11, "magnetic_order": "none"}, "notes_on_the_results": {"notes": ["As cut, the slab has an electric field inside, from a polar cut or from charge that passes between its sides, and it wasn't relaxed. Another termination of this face needn't have one. Such a field tilts a slab's levels, and makes its energy depend on its thickness. So its figures are unreliable, and none is given as a value.", "The remaining notes are on the crystal's structure and ground state.", "Learned potentials relaxed some other structures of this formula and put them higher, and DFT didn't calculate them, so one may still be lower."], "on_the_method": {"known_error": "None applies, since it gives no value."}}, "run_times": {"this_property": ["The learned potential PET-OMat, first guess at the structure, which DFT may not use (20 atoms): 10 s on 4 vCPUs (AMD EPYC).", "The learned potential PET-OMat, screening and relaxations of candidate slabs, 5 runs: from 10 s (at most 128 atoms) to 5.6 min (at most 128 atoms, 13 faces) on 16 vCPUs, summing to 12 min.", "r²SCAN relaxation in a fixed cell, 6 runs (cell with vacuum): from 41 s (120 atoms, 3 k-points, 6 steps) to 4.0 min (220 atoms, 4 k-points, 5 steps) on 16 vCPUs (AMD EPYC), summing to 10 min.", "r²SCAN single point (120 atoms, 8 k-points, cell with vacuum): 4 s on one H100 GPU.", "r²SCAN single point, 3 runs (20 atoms): from 10 s (4×4×4 k-mesh) to 26 s (104 k-points) on 4 vCPUs, summing to 56 s.", "r²SCAN single point, 13 runs: from 11 s (40 atoms, 36 k-points) to 3.1 min (60 atoms, 81 k-points, cell with vacuum) on 16 vCPUs (AMD EPYC), summing to 17 min.", "r²SCAN single point with band energies, 3 runs (cell with vacuum): from 3.6 min (120 atoms, 9 k-points, bands at 20 k-points) to 5.8 min (220 atoms, 4 k-points, bands at 14 k-points) on 16 vCPUs (AMD EPYC), summing to 14 min.", "r²SCAN single point with band energies, 2 runs (20 atoms, bands at 1 k-point): 8 s (3×3×3 k-mesh) and 9 s (32 k-points) on 4 vCPUs (AMD EPYC).", "HSE06 single point with band energies (20 atoms, 3×3×3 k-mesh, bands at 4 k-points): 18 s on 16 vCPUs (AMD EPYC).", "HSE06 single point, 2 runs (2 k-points, cell with vacuum): 36 min (140 atoms) and 93 min (120 atoms) on 32 vCPUs (AMD EPYC).", "HSE06 single point (80 atoms, 4 k-points, cell with vacuum): 75 min on 16 vCPUs (AMD EPYC).", "Together these used 104 vCPU-hours and 4 s of an H100.", "These runs were for 4 cuts of its faces together."]}}